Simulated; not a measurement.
{"formula": "CaO2", "space_group": "I4/mmm", "property": "Raman spectrum", "method": {"name": "harmonic modes at Γ, from force constants, Born charges and Raman tensors by perturbation theory in r²SCAN, with Placzek's formula for a powder's areas at 532 nm and 300 K, off resonance", "program": "The DFT code, with our own scripts for the modes, their symmetries and their areas", "known_error": "In our tests on 40 insulators, half of 110 measured Raman lines were met within 1.4%, and nine in ten within 7%; none of those crystals had an imaginary mode at Γ."}, "notes": ["Strongest means of largest area. Widths aren't calculated, and a narrow line may stand taller.", "A mode whose frequency is imaginary or zero has no Raman strength.", "Only a few kinds of bond are examined in naming a mode's motion, so it may also stretch others.", "A negative frequency is an imaginary one.", "Wavevectors q are in the reciprocal axes of the conventional cell.", "The remaining notes are on the crystal's structure and ground state.", "A real form can lie above another if it is made at high pressure or temperature. DFT can also misrank two forms, as r²SCAN puts rutile above anatase, and hcp Co above bcc.", "The gap in r²SCAN is typically 20 to 30% too narrow, by our tests."], "caution": "Some of these results are doubtful; see the notes after them.", "structure": {"cell": {"a": 3.268, "c": 6.735}, "sites": [["Ca", "2a", 0, 0, 0], ["O", "4e", 0, 0, 0.389]], "relaxed_in": "r²SCAN", "starting_structure": "a calculated one from the Materials Project"}, "values": {"lines_allowed_by_symmetry": 2, "strongest_line_cm-1": null, "strongest_line_percent_of_area": null, "strongest_line_efficiency_1e-9_per_cm_per_sr": null, "total_efficiency_1e-9_per_cm_per_sr": null, "lines": [{"frequency_cm-1": -65, "symmetry": "Eg", "area_percent_of_strongest": null, "kinetic_energy_and_motion": "O 100%; turns O₂ groups"}, {"frequency_cm-1": 922, "symmetry": "A1g", "area_percent_of_strongest": null, "kinetic_energy_and_motion": "O 100%; stretches O–O"}], "optical_modes_by_where_symmetry_allows_them": {"Raman": "A1g + Eg", "infrared": "A2u + Eu"}, "mean_electronic_permittivity": 3.2}, "ground_state": {"method": "r²SCAN", "program": "dft", "energy_above_hull_meV_per_atom": 80, "magnetic_order": "none"}, "notes_on_the_results": {"notes": ["By the unsettled areas, the line of largest area above 50 cm⁻¹, at 922 cm⁻¹ and of symmetry A1g, has an efficiency of 293 × 10⁻⁹ per cm and steradian.", "No strongest line or area counts as a value, since the structure is unstable as calculated.", "In the vibration at 922 cm⁻¹, with the largest move of an atom taken as 0.1 Å, the first-order changes of length include +0.20 Å for O–O (1.49 Å long) and −0.10 to +0.03 Å for Ca–O (2.43 to 2.62 Å long, and changing most at 2.62).", "An imaginary frequency means that in r²SCAN the crystal would distort along that vibration. Moving the atoms along the vibration at 65i cm⁻¹ would lower the space group to C2/m, or further, depending on how its components are combined.", "Its harmonic spectrum, by frozen waves, has a mode of 134i cm⁻¹ at q = (1/2, 0, 1/2), so the crystal may distort at 0 K, and all of this is for the undistorted structure.", "The remaining notes are on the crystal's structure and ground state.", "The crystal lies 80 meV per atom above another structure of this formula, one from OQMD in space group C2/c."]}, "run_times": {"this_property": ["r²SCAN DFPT Γ-point phonons, permittivity and Born charges with their ground state (3 atoms, 245 k-points, further k-points of its own for the field's response): 9 s on 4 vCPUs (AMD EPYC).", "r²SCAN DFPT Raman tensors and χ⁽²⁾ with their ground state (3 atoms, 5×5×5 k-mesh, 7×7×7 k-mesh for the density and further k-points of its own for the field's response): 8 s on 16 vCPUs (AMD EPYC).", "Together these used 2.7 vCPU-minutes."]}}